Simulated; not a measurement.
{"molecule": "PMe2", "what": "The cross section and rate for the ionisation of dimethylphosphorus by electrons, with its polarisability, in the gas", "formula": "C2H6P", "ligands": {"Me": "methyl"}, "about": "Each species is calculated as one molecule in vacuum, in its lowest form found. Molecules are chosen to fill series, and some have never been made.", "series": ["The ions of MMe2, in the gas", "The ions of PX2, in the gas", "The ions of PH₂₋ₙMeₙ, in the gas", "The ions of PMeₙ, in the gas"], "method": {"structure": "The lowest form found of the neutral, a doublet, from starts that the learned potential OrbMol-v2 proposed. It was relaxed in ωB97X-D3(BJ), in PySCF.", "cross_section": "The binary-encounter-Bethe (BEB) model of Kim and Rudd (Phys. Rev. A 50, 3954), a formula with no fitted constant, on the binding and kinetic energies of Hartree–Fock orbitals from PySCF 2.15.1. Those are in def2-TZVP. The level with the largest share (96%) of the orbital that ωB97X-D3(BJ)'s ion lacks is moved to ωB97M-V's vertical ionisation energy, as is any that lies above that, and the others keep Hartree–Fock's energies, which are often too deep. The rates depend strongly on those levels, so they're rougher than the peak. It's the total over all the ions that a collision gives, but leaves out excitation followed by autoionisation. Orbitals of like energies are listed together. Atoms beyond Ne have that basis uncontracted, and SBKJC core potentials, after Huo and Kim (Chem. Phys. Lett. 319, 576). Ionisation from those cores is left out.", "on_G₀W₀'s_levels": "The same sum, on ωB97X-D3(BJ)'s orbitals in that basis, with their binding energies from PySCF's G₀W₀ (density-fitted, by analytic continuation), and with no level moved. Each estimates a band of the photoelectron spectrum, without spin–orbit coupling, though beyond about 20 eV a real band often breaks up into satellites. Levels that DFT puts deeper than 40 eV only keep DFT's energies, and are marked so. A level's make-up is Löwdin's, in the free atoms' orbitals. Each spin has levels of its own, which only roughly stand for the ion's multiplets.", "dipole_and_polarisability": "ωB97M-V without its VV10 term, in PySCF, with all electrons in x2c-TZVPPall and diffuse functions. The polarisability is the electronic part alone, from the dipole in small static fields."}, "checks_against_measurements": ["On 13 measured peak cross sections of main-group molecules (etchants, CO2 and halides of Si, Ga, Ge and Sn), BEB on Hartree–Fock's levels is off by a mean of 1.54 Å² (20.6%), and it misses the limits that were set beforehand (20% in values, 50% in their differences, and 85% of those with the right sign). Its mean signed error is -9.8%, and its largest is 3.71 Å². Its differences between related molecules are 38% off, and 10 of the 11 that are clearly not zero have the right sign. On those 13, BEB on G₀W₀'s levels is off by 22.7%, and misses the limits too. On 7 more (alcohols, oxides of nitrogen and C2H2), which are too few to judge, the two are off by 12.5% and 20.6%, or 16.1% and 19.5% with a rough value for SiMe4.", "The rates, and the cross sections away from the peak, aren't checked.", "On 240 measured photoelectron bands up to 20 eV, of 50 small closed-shell molecules with no metal (matched in order), G₀W₀ is off by a mean of 0.24 eV (1.6%) and at most 1.0 eV, which passes the limit of 3% that was set beforehand. On 58 measured first bands of closed shells, many with heavy atoms, G₀W₀ is off by a mean of 0.15 eV (1.3%) and at most 0.5 eV, which passes the limit of 3% that was set beforehand. Radicals' aren't checked.", "On 16 measured polarisabilities (of hydrides, halides, three metallocenes and OsO4), ωB97M-V is off by a mean of 0.31 Å³ (3.6%), which passes the limit of 6% that was set beforehand, as do its trends. It had no case like this one, so this counts as unchecked."], "vertical_ionisation_energy_eV": {"ωB97M-V": 7.98, "PBE0-D3(BJ)": 8.21, "r²SCAN-D4": 8.27, "B2GP-PLYP-D3(BJ)": 8.13, "CCSD(T)": 8.14}, "Hartree–Fock_orbitals_[binding_eV,kinetic_eV,electrons]": [[8.9, 18.0, 1, "moved to the ionisation energy"], [9.8, 20.0, 1], [10.4, 21.9, 1], [12.6, 28.4, 2], [15.0, 26.5, 3], [15.2, 26.0, 1], [15.8, 24.1, 2], [16.1, 23.4, 2], [18.5, 19.5, 1], [20.1, 19.8, 1], [25.5, 33.8, 2], [27.2, 27.2, 2], [305.4, 435.9, 4]], "BEB_cross_section_Å²": {"8 eV": 0.00315, "10 eV": 0.341, "12 eV": 0.935, "15 eV": 1.92, "20 eV": 4.12, "30 eV": 7.19, "50 eV": 9.46, "70 eV": 9.74, "100 eV": 9.24, "200 eV": 7.06, "500 eV": 4.01, "1000 eV": 2.4}, "its_peak": {"eV": 66, "Å²": 9.75}, "BEB_rate_coefficient_for_Maxwellian_electrons_m³_per_s": {"kT = 2 eV": {"value": 4.8e-16, "with_the_methods'_highest_and_lowest_ionisation_energies": [4.3e-16, 4.8e-16]}, "kT = 3 eV": {"value": 3e-15, "with_the_methods'_highest_and_lowest_ionisation_energies": [2.8e-15, 3e-15]}, "kT = 5 eV": {"value": 1.6e-14, "with_the_methods'_highest_and_lowest_ionisation_energies": [1.6e-14, 1.6e-14]}, "kT = 10 eV": {"value": 7.5e-14, "with_the_methods'_highest_and_lowest_ionisation_energies": [7.3e-14, 7.5e-14]}}, "on_G₀W₀'s_levels": {"G₀W₀_levels_[binding_eV,kinetic_eV,electrons,make-up]": [[8.3, 18.1, 1, "89% P 3p"], [9.6, 21.3, 1, "55% P 3p, 20% P 3s"], [10.1, 22.3, 1, "53% P 3p"], [12.0, 29.1, 2, "60% C 2p, 22% P 3p"], [14.2, 27.0, 3, "59% C 2p, 36% H 1s"], [14.4, 26.4, 1, "58% C 2p, 33% H 1s"], [15.0, 24.3, 3, "59% C 2p, 33% H 1s"], [15.2, 23.3, 1, "56% C 2p, 32% H 1s"], [17.2, 20.1, 1, "41% C 2p, 39% P 3s"], [17.8, 20.5, 1, "41% P 3s, 36% C 2p"], [22.6, 34.7, 2, "52% C 2s, 37% H 1s"], [23.8, 27.1, 2, "45% C 2s, 28% H 1s"], [279.5, 435.5, 4, "99% C 1s", "DFT's"]], "BEB_cross_section_Å²": {"10 eV": 0.275, "12 eV": 0.882, "15 eV": 2.03, "20 eV": 4.54, "30 eV": 7.9, "50 eV": 10.3, "70 eV": 10.5, "100 eV": 9.92, "200 eV": 7.54, "500 eV": 4.27, "1000 eV": 2.55}, "its_peak": {"eV": 65, "Å²": 10.5}, "BEB_rate_coefficient_for_Maxwellian_electrons_m³_per_s": {"kT = 2 eV": 4.6e-16, "kT = 3 eV": 3.1e-15, "kT = 5 eV": 1.7e-14, "kT = 10 eV": 8.1e-14}, "agreement": "Its first level, at 8.32 eV, is 4% above ωB97M-V's vertical ionisation energy. Its peak is 8% above that on Hartree–Fock's levels, and its rate at kT = 3 eV is 1% above theirs."}, "in_ωB97M-V": {"dipole_moment_D": 1.42, "mean_polarisability_Å³": 8.19}, "atoms_in_ωB97X-D3(BJ)_Å": "P 0.000 0.000 0.000; C 0.548 -0.386 -1.714; H -0.308 -0.636 -2.349; H 1.062 0.475 -2.146; H 1.233 -1.240 -1.720; C -0.793 -1.614 0.392; H -1.199 -1.597 1.405; H -0.067 -2.431 0.321; H -1.608 -1.826 -0.307", "run_times": ["ωB97X-D3(BJ) relaxations of a neutral species, with its vibrations, and its single points in four functionals and with spin–orbit coupling, and its ions at that structure, its Hartree–Fock orbitals and its dipole in small fields, in PySCF (9 atoms): 275 s on 4 vCPUs (AMD EPYC).", "ωB97X-D3(BJ) single points of a neutral and its cation, with the neutral's Hartree–Fock orbitals and G0W0 levels, in PySCF (9 atoms): 28 s on 4 vCPUs (AMD EPYC)."]}